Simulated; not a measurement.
{"material": "amorphous Hf₅₅Al₂₃Zr₂₂ oxynitride with 10% N", "family": "amorphous high-κ oxides", "design": {"base": "Hf", "second": "Al", "second_percent": 23, "third": "Zr", "third_percent": 22, "fourth": null, "fourth_percent": 0, "nitrogen": 10}, "nominal_atomic_percent": {"Al": 8.23, "Hf": 19.68, "N": 6.42, "O": 57.8, "Zr": 7.87}, "method": "One cell of this glass, which learned potentials quenched from the melt and DFT then relaxed. One cell's values scatter about the glass's. Springs kept the hot anions from pairing. So fast a quench leaves more disorder than a real glass has, and the composition may really crystallise or unmix. VASP then calculated the cells in r²SCAN+rVV10 at one k-point, without spin. A cell counts as relaxed if no force is over 0.15 eV/Å. A learned potential proposes how the ions follow a strain or a field, and directions in which it slides are pinned. That can leave one cell's modulus a fifth too high. The moduli are Voigt's averages, an upper bound. Neighbours are counted within 1.32 times the cation's usual distance to its three nearest anions, and their means are over the cations. The mean bond length averages each kind of bond's median. The formation energy is from the elements' crystals and molecules, whose runs had their own cutoff and k-meshes, with no correction. The electrons' responses are plain r²SCAN's. The spectrum is of independent electrons on a finer mesh, with the empty bands raised by HSE06's shift. Tauc's line is fitted where α is 30,000 to 200,000 per cm, and no gap is given where it ends well below the cells' lowest transitions. The index is at 633 nm, from ε∞ in a finite field, with that spectrum's dispersion.", "check_against_measurements": {"summary": "Against measurements on dense films and bulk glasses of oxides and oxynitrides, this method's mean error, and its root-mean-square error in a change, were: density 1% low and 5% (45 cases); Young's modulus 18% low and 21% (29 cases); index 1% high and 3% (34 cases); dielectric constant κ 3% low and 37% (76 cases); Tauc gap 13% low and 23% (31 cases, and 1 with no value). Over amorphous materials of all sorts, they were 1% high and 2% for 50 bond lengths, and 1% high and 13% for 53 coordination numbers. No formation energy or thermal conductivity was compared.", "properties": {"density": {"bar": "met", "least_change_taken_as_resolved": "12%"}, "Young's modulus": {"bar": "missed, with an error in a change of 21% (23% among films), against a bar of 11% and 64% for predicting no change", "least_change_taken_as_resolved": "26%"}, "refractive index": {"bar": "missed, with an error in a change of 4.1% among films, against a bar of 3.5% and 19% for predicting no change", "least_change_taken_as_resolved": "7%"}, "dielectric constant κ": {"bar": "missed, with an error in a change of 37% (45% among films), against a bar of 15% and 90% for predicting no change", "least_change_taken_as_resolved": "57%"}, "Tauc gap": {"bar": "missed, with an error in a change of 23%, against a bar of 9% and 39% for predicting no change", "least_change_taken_as_resolved": "26%"}, "mean bond length": {"bar": "missed, with an error in a change of 2.7% among films, against a bar of 2% and 22% for predicting no change", "least_change_taken_as_resolved": "4%"}, "mean coordination number": {"bar": "missed, with an error in a change of 13% (15% among films), against a bar of 10% and 69% for predicting no change", "least_change_taken_as_resolved": "17%"}}}, "atoms_in_the_cell": {"Al": 7, "Hf": 20, "N": 7, "O": 56, "Zr": 8}, "density_g_per_cm3": 7.529, "youngs_modulus_gpa": 163.533, "mean_coordination": 6.0, "mean_bond_length_angstrom": 2.08, "formation_energy_ev_per_atom": -3.36, "bulk_modulus_gpa": 136.401, "shear_modulus_gpa": 62.888, "failures": [], "structure_from_the_learned_potential": {"cubic_cell_side_angstrom": 10.712, "positions_angstrom": {"Al": [[7.601, 4.811, 1.669], [8.914, 4.945, 4.425], [3.415, 2.504, 9.949], [9.992, 7.461, 8.232], [4.588, 7.79, 9.555], [9.606, 4.802, 9.723], [3.676, 2.556, 3.873]], "Hf": [[4.856, 10.574, 3.739], [1.002, 5.179, 6.85], [2.297, 5.733, 9.881], [0.621, 1.629, 8.398], [6.551, 2.246, 5.172], [2.709, 5.875, 3.799], [8.057, 9.928, 2.768], [10.43, 7.487, 4.807], [6.027, 1.864, 1.432], [4.61, 5.103, 1.366], [3.77, 0.732, 6.865], [6.532, 7.218, 3.934], [6.231, 9.627, 6.92], [8.91, 1.357, 0.133], [10.692, 6.173, 1.676], [5.395, 10.336, 10.358], [7.986, 7.653, 0.282], [7.372, 6.494, 7.263], [4.408, 7.197, 6.572], [1.451, 3.207, 1.258]], "N": [[3.161, 4.054, 0.27], [3.716, 9.157, 10.524], [8.676, 5.625, 0.461], [5.512, 5.506, 7.253], [1.902, 0.348, 7.541], [5.35, 1.878, 3.36], [3.848, 9.286, 6.443]], "O": [[8.392, 7.508, 8.967], [3.639, 6.701, 2.165], [2.517, 4.653, 8.224], [10.008, 0.008, 3.083], [1.544, 7.209, 0.446], [3.178, 9.682, 3.141], [0.242, 3.405, 7.403], [3.107, 7.359, 8.341], [8.533, 3.274, 5.264], [8.505, 3.968, 2.927], [7.526, 8.048, 2.238], [6.217, 8.459, 10.462], [10.325, 2.297, 1.493], [8.036, 0.86, 4.487], [10.482, 5.258, 5.264], [5.64, 0.489, 5.695], [8.503, 4.952, 8.116], [6.998, 1.146, 10.361], [0.178, 5.963, 8.665], [7.972, 1.391, 2.023], [9.314, 2.965, 9.54], [6.323, 5.795, 2.443], [1.234, 4.754, 2.608], [6.788, 2.573, 7.112], [0.21, 1.569, 4.665], [1.331, 7.204, 6.217], [5.701, 7.943, 8.132], [4.312, 6.252, 10.374], [3.141, 0.962, 4.812], [9.367, 7.32, 6.61], [5.833, 10.477, 1.785], [6.335, 9.309, 4.0], [4.543, 2.944, 5.51], [7.568, 5.854, 5.14], [6.383, 7.808, 5.947], [0.484, 4.759, 0.101], [8.13, 9.898, 6.88], [1.687, 2.114, 10.094], [8.939, 8.853, 4.38], [0.396, 8.719, 8.736], [3.909, 2.367, 8.25], [6.272, 3.819, 0.95], [8.794, 9.968, 0.67], [0.655, 9.542, 5.331], [3.78, 4.24, 3.128], [2.269, 1.975, 2.707], [9.937, 7.87, 0.831], [5.254, 10.694, 8.348], [1.213, 7.27, 3.302], [2.794, 5.05, 5.741], [9.463, 6.347, 3.301], [4.491, 6.837, 4.541], [1.289, 9.959, 1.495], [9.648, 1.219, 7.223], [4.427, 1.447, 0.213], [10.343, 0.445, 9.759]], "Zr": [[1.931, 8.991, 7.175], [2.839, 8.5, 1.458], [8.69, 3.038, 7.39], [4.183, 4.087, 7.109], [9.538, 10.564, 5.624], [1.397, 0.206, 3.534], [9.443, 2.11, 3.407], [0.105, 9.433, 10.708]]}}, "structure_relaxed_by_dft": {"cubic_cell_side_angstrom": 10.653, "positions_angstrom": {"Al": [[7.582, 4.793, 1.653], [8.884, 4.892, 4.422], [3.381, 2.465, 9.928], [9.959, 7.422, 8.155], [4.572, 7.747, 9.465], [9.571, 4.784, 9.672], [3.618, 2.527, 3.836]], "Hf": [[4.819, 10.501, 3.718], [1.032, 5.161, 6.814], [2.297, 5.703, 9.814], [0.613, 1.636, 8.351], [6.496, 2.282, 5.099], [2.699, 5.864, 3.774], [7.977, 9.896, 2.762], [10.355, 7.46, 4.764], [5.995, 1.859, 1.406], [4.605, 5.076, 1.363], [3.772, 0.763, 6.81], [6.565, 7.155, 3.933], [6.191, 9.554, 6.764], [8.875, 1.33, 0.122], [10.611, 6.146, 1.673], [5.376, 10.292, 10.24], [7.959, 7.69, 0.299], [7.332, 6.482, 7.278], [4.372, 7.099, 6.492], [1.434, 3.194, 1.258]], "N": [[3.168, 4.016, 0.281], [3.666, 9.137, 10.375], [8.67, 5.639, 0.47], [5.508, 5.48, 7.272], [1.887, 0.36, 7.466], [5.316, 1.9, 3.336], [3.839, 9.225, 6.359]], "O": [[8.391, 7.492, 8.946], [3.586, 6.658, 2.128], [2.501, 4.561, 8.197], [9.946, 0.003, 3.021], [1.494, 7.217, 0.401], [3.166, 9.566, 3.123], [0.211, 3.398, 7.348], [3.088, 7.283, 8.285], [8.518, 3.226, 5.241], [8.472, 3.934, 2.908], [7.412, 8.034, 2.23], [6.161, 8.413, 10.411], [10.257, 2.287, 1.46], [7.977, 0.858, 4.475], [10.488, 5.205, 5.196], [5.611, 0.543, 5.649], [8.463, 4.927, 8.121], [6.948, 1.152, 10.279], [0.2, 5.929, 8.609], [7.925, 1.373, 2.005], [9.28, 2.943, 9.498], [6.305, 5.744, 2.447], [1.212, 4.736, 2.605], [6.652, 2.709, 7.039], [0.189, 1.517, 4.674], [1.269, 7.184, 6.211], [5.683, 7.907, 8.061], [4.304, 6.226, 10.322], [3.121, 0.909, 4.748], [9.306, 7.244, 6.557], [5.824, 10.407, 1.813], [6.306, 9.271, 4.1], [4.406, 2.894, 5.5], [7.522, 5.746, 5.156], [6.35, 7.698, 5.913], [0.496, 4.742, 0.095], [8.1, 9.789, 6.864], [1.657, 2.109, 10.048], [8.862, 8.813, 4.356], [0.408, 8.666, 8.677], [3.901, 2.306, 8.254], [6.263, 3.802, 0.918], [8.676, 9.885, 0.597], [0.644, 9.48, 5.253], [3.746, 4.219, 3.126], [2.23, 1.954, 2.698], [9.866, 7.907, 1.035], [5.255, 10.626, 8.241], [1.19, 7.235, 3.284], [2.902, 5.202, 5.787], [9.345, 6.315, 3.302], [4.52, 6.806, 4.454], [1.301, 9.911, 1.482], [9.539, 1.21, 7.234], [4.378, 1.395, 0.247], [10.322, 0.42, 9.719]], "Zr": [[1.937, 8.951, 7.132], [2.849, 8.466, 1.402], [8.605, 3.033, 7.367], [4.228, 4.027, 7.132], [9.483, 10.523, 5.62], [1.385, 0.137, 3.515], [9.408, 2.091, 3.382], [0.125, 9.334, 10.646]]}}, "run_times": ["melt and quench on the learned potential PET-MAD-S 1.6 (with VASP's single points, to correct its pressure), 6 runs (98 to 103 atoms): 5,162 to 12,408 s each on 4 vCPUs (AMD EPYC).", "r²SCAN+rVV10 relaxation in VASP, 6 runs (98 to 103 atoms): 376 to 1,146 s each on 16 vCPUs (AMD EPYC).", "r²SCAN response to a field in VASP, 4 runs (98 to 103 atoms): 857 to 1,720 s each on 16 vCPUs (AMD EPYC, Intel Xeon).", "r²SCAN+rVV10 force constants in VASP, 4 runs (98 to 103 atoms): 556 to 847 s each on 16 vCPUs (AMD EPYC, Intel Xeon).", "r²SCAN+rVV10 elastic constants in VASP, 6 runs (98 to 103 atoms): 822 to 1,437 s each on 16 vCPUs (AMD EPYC, Intel Xeon).", "HSE06 levels in VASP, 4 runs (98 to 103 atoms): 154 to 280 s each on 16 vCPUs (AMD EPYC, Intel Xeon).", "r²SCAN optical spectrum in VASP, 4 runs (98 to 103 atoms): 554 to 908 s each on 16 vCPUs (AMD EPYC, Intel Xeon)."]}